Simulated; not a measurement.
{"subject": "Diffusion of one Ru adatom on Ru(0001) with Pd in a quarter of its top layer", "series": ["Adatoms on Ru(0001) with Pd in a quarter of its top layer, in which the adatom changes", "Ru adatoms on Ru(0001), with a solute in a quarter of its top layer, in which the solute changes"], "substrate": "The cell has Pd₄Ru₆₀ and one adatom, in 10.79 × 10.79 Å at 60°, and is 21.9 Å high. It was cut from the hcp crystal (a = 2.697 Å in r²SCAN+rVV10, and r²SCAN+rVV10's c/a of 1.577), with close-packed rows along x, and its lowest 32 atoms are held. The added element's arrangement is a chosen model, p(2×2), and wasn't compared with others, such as mixed, clustered or misfitted ones. The clean slab was relaxed in each semilocal method, also from one random shake, which found nothing lower by over 0.02 eV. No other reconstruction was tried, whatever the real face does.", "method": {"r²SCAN+rVV10": "Plane-wave PAW in the DFT code, with a cutoff of 450 eV (the middle of a smooth one), 3 × 3 k-points centred on Γ, Gaussian smearing of 0.15 eV extrapolated to zero, and a dipole correction. Spin is collinear, with a free moment. Each site and saddle is converged to 0.03 eV/Å on DFT's own forces, and each saddle's DFT curvature along its path is negative or nearly zero, unless a doubt says otherwise. Forces had an SCF tolerance of 1e-6 eV an atom, which is looser than the default. Each energy had the default, and the program's search for lower electronic states.", "PBEsol": "Converged in the same way at its own lattice constant (-0.2%), with a cutoff of 420 eV. Its points began at r²SCAN+rVV10's, and it had no search of its own for other sites or paths.", "RPBE": "Converged in the same way at its own lattice constant (+1.4%), with a cutoff of 420 eV. Its points began at r²SCAN+rVV10's, and it had no search of its own for other sites or paths.", "search": "The learned potential PET-MAD-S v1.6.0 and then PET-OMAD-S v1.0.0, corrected to this case's 19 r²SCAN+rVV10 points, proposed the structures. From 9 unlike places it found 2 sites and traced 1 path between sites, and 1 exchange with one surface atom, of which DFT followed the lowest if it came within about 0.6 eV of the hops. Every energy here is DFT's, but which sites a saddle joins, and the stability of each point in other directions, rest on that corrected potential. An exchange that DFT didn't follow can still end far below the adatom's lowest site.", "left_out": "The energies have no zero-point or thermal part, and no spin–orbit coupling. The cell is neutral, and the surface has no defects but those named."}, "known_errors": ["No measurement on a strained, capped, alloyed or partly covered metal was compared. Against 87 measured barriers on flat faces, mostly of metals, r²SCAN+rVV10's median error is 26% (0.08 eV), more often too high than too low, which misses our mark of 20%. Between cases that share an adatom or a substrate and differ by over 0.1 eV, it has the right order in 169 of 186 pairs, with a mean error of 47% of the mean difference. The measurements have errors too, and those of different laboratories sometimes differ severalfold. On the 67 that all three have, the median errors are 25% in r²SCAN+rVV10, 26% in PBEsol and 19% in RPBE.", "Against 26 measured adsorption energies of metal atoms, nearly all on metals, r²SCAN+rVV10's median error is 26% (0.53 eV; always guessing the measured median gives 15%), and it binds too strongly in 21. That misses our mark of 10%.", "A harder search from other starts, begun on another potential, was made for 24 random cases of this sort. It changed none of 31 barriers by over 0.03 eV, and 2 more had a value in only one of the searches. Rearranged structures are only met by chance, and it met one over 0.1 eV below the usual search's lowest in 1 of those cases. In one its lowest site was 1.6 eV (20%) higher.", "In 15 random cases on flat metals, two more layers with a finer k-mesh and more vacuum changed barriers by a mean of 0.01 eV (2% of their mean size) and at most 0.03 eV, and adsorption energies by a mean of 0.04 eV (1% or less of their mean size) and at most 0.14 eV. In 1 case the larger cell gave no barrier. In one more the two cells' lowest sites were unlike structures, 2.8 eV apart.", "In 11 random cases on flat metals, a wider cell changed barriers by a mean of 0.01 eV (3% of their mean size) and at most 0.07 eV, and adsorption energies by a mean of 0.04 eV (1% of their mean size) and at most 0.11 eV. In one more the two cells' lowest sites were unlike structures, 1.1 eV apart."], "meanings": "An adsorption energy is from the clean slab and the free atom, and is negative where the atom binds. A barrier for hopping is the highest saddle on the lowest route that was found from the adatom's lowest site to a copy of it, less that site's energy. A structure counts as rearranged, and not as a site, if an atom of the slab has left its place, or if the adatom lies over 2 Å below where it would touch the slab from above (by covalent radii).", "energies_eV": {"barrier for hopping, in the easiest direction": {"r²SCAN+rVV10": 1.248, "PBEsol": 1.507, "RPBE": 1.382}, "adsorption energy": {"r²SCAN+rVV10": -5.467, "PBEsol": -6.469, "RPBE": -4.986}}, "agreement_between_methods": ["The barrier for hopping spans 0.259 eV among these 3 methods, or 19% of their mean size.", "The adsorption energy spans 1.483 eV among these 3 methods, or 26% of their mean size.", "They agree on the sign of each energy that more than one of them gives."], "rates_per_second": {"about": "At 25, 100, 250 and 400 °C, for crossing one copy of that saddle from the site that its barrier counts from, by transition-state theory with no tunnelling or recrossing. Every method takes r²SCAN+rVV10's prefactors, which treat the adatom alone, on a held slab, as a quantum harmonic oscillator. The prefactors haven't been checked against measurements, and an error of 0.1 eV in a barrier changes a rate 49-fold at 25 °C and 5.6-fold at 400 °C.", "hopping, in the easiest direction": {"prefactor": "6.2e12, 6.1e12, 6.0e12, 6.0e12 (from vibrations of 4.0, 4.0 and 6.6 THz at the site, and 3.2 and 5.4 THz across the saddle)", "r²SCAN+rVV10": "4.9e-9, 8.5e-5, 5.7e0, 2.7e3", "PBEsol": "2.1e-13, 2.7e-8, 1.8e-2, 3.1e1", "RPBE": "2.7e-11, 1.3e-6, 2.9e-1, 2.7e2", "fastest_over_slowest": "2.4e4, 3.1e3, 3.1e2, 87"}}, "routes_in_r²SCAN+rVV10": {"barrier for hopping, in the easiest direction": "Routes of this height span the whole plane. On the corrected potential one of them has 2 moves, of 3.1 and 3.1 Å, and advances by (5.4, 0.0) Å."}, "sites_and_saddles_in_r²SCAN+rVV10": {"lowest site": {"place": "an hcp hollow (above an atom of the second layer)", "nearest_neighbours_A": "3 Ru at 2.35", "height_over_the_clean_slab's_outermost_atom_A": 1.45, "most_displaced_atom_of_the_slab": "Ru, by 0.18 Å", "adatom's_Bader_charge_e": -0.04, "adatom's_Hirshfeld_moment_muB": 0.0, "change_in_the_work_function_eV": -0.36, "atoms_around_the_adatom_A": "Ru 0.00 0.00 0.00; Ru 0.00 1.74 -1.57; Ru 1.51 -0.87 -1.57; Ru -1.51 -0.87 -1.57; Pd 2.70 1.56 -1.44; Pd -2.71 1.56 -1.44; Pd 0.00 -3.12 -1.44; Ru 0.00 0.00 -3.68"}, "saddle of the hop": {"energy_over_the_lowest_site_eV": 1.248, "place": "0.3 Å from a bridge", "nearest_neighbours_A": "1 Ru at 2.33, 1 Pd at 2.53", "height_over_the_clean_slab's_outermost_atom_A": 1.85, "most_displaced_atom_of_the_slab": "Pd, by 0.09 Å", "adatom's_Bader_charge_e": 0.16, "adatom's_Hirshfeld_moment_muB": 2.49, "cell's_moment_muB": 3.34, "change_in_the_work_function_eV": -0.51, "adatom's_rough_share_of_the_motion_along_the_path": 0.95, "atoms_around_the_adatom_A": "Ru 0.00 0.00 0.00; Ru 1.11 0.05 -2.04; Pd -1.71 0.05 -1.86; Ru -0.28 -2.24 -1.97; Ru -0.27 2.36 -1.98; Ru 2.44 -2.29 -2.02; Ru 2.43 2.40 -2.02"}, "other site 1": {"energy_over_the_lowest_site_eV": 0.527, "place": "an fcc hollow (above no atom of the second layer)", "nearest_neighbours_A": "3 Ru at 2.33", "height_over_the_clean_slab's_outermost_atom_A": 1.44, "most_displaced_atom_of_the_slab": "Ru, by 0.27 Å", "adatom's_Bader_charge_e": -0.04, "adatom's_Hirshfeld_moment_muB": 0.0, "change_in_the_work_function_eV": -0.29, "atoms_around_the_adatom_A": "Ru 0.00 0.00 0.00; Ru 1.54 0.89 -1.50; Ru 0.00 -1.78 -1.50; Ru -1.54 0.89 -1.50; Pd 2.71 -1.56 -1.41; Pd 0.00 3.13 -1.41; Pd -2.71 -1.56 -1.41; Ru 1.35 -0.78 -3.66; Ru 0.00 1.55 -3.66; Ru -1.35 -0.78 -3.66"}}, "clean_surface": {"work_function_eV": {"r²SCAN+rVV10": 5.09, "PBEsol": 5.14, "RPBE": 4.81}, "top_layer's_d_band_centre_from_the_Fermi_level_eV": {"r²SCAN+rVV10": {"Pd": -2.82, "Ru": -1.56}}}, "free_atom": {"moment_muB": {"r²SCAN+rVV10": 4.0, "PBEsol": 4.0, "RPBE": 4.0}}, "run_times": ["r²SCAN+rVV10 relaxation of a bulk metal in the DFT code (2 atoms): 12 s on 8 vCPUs (AMD EPYC).", "r²SCAN+rVV10 relaxation of a clean slab (64 atoms): 630 s on 16 vCPUs (AMD EPYC).", "search for sites and paths on the learned potential PET-MAD-S v1.6.0 (65 atoms): 259 s on 8 vCPUs (AMD EPYC).", "r²SCAN+rVV10 single points that steer the search in the DFT code, 5 runs (65 atoms): 141 to 390 s each on 16 vCPUs (AMD EPYC, Intel Xeon).", "search for sites and paths on the learned potential PET-OMAD-S v1.0.0, corrected to the DFT points so far, 2 runs (65 atoms): 134 to 171 s each on 8 vCPUs (AMD EPYC).", "r²SCAN+rVV10 points that settle a minimum, and its search for lower states, in the DFT code, 2 runs (65 atoms): 493 to 1,106 s each on 16 vCPUs (AMD EPYC, Intel Xeon).", "r²SCAN+rVV10 points that settle a saddle, and its search for lower states, in the DFT code (65 atoms): 642 s on 16 vCPUs (AMD EPYC).", "r²SCAN+rVV10 single point of a clean slab, with the search for lower states, in the DFT code (64 atoms): 918 s on 16 vCPUs (Intel Xeon).", "r²SCAN+rVV10 states of a free atom in the DFT code (1 atoms): 40 s on 8 vCPUs (AMD EPYC).", "r²SCAN+rVV10 single points for the adatom's vibrations in the DFT code, 2 runs (65 atoms): 159 to 610 s each on 16 vCPUs (AMD EPYC).", "PBEsol relaxation of a bulk metal in the DFT code (2 atoms): 8 s on 8 vCPUs (AMD EPYC).", "PBEsol relaxation of a clean slab, 2 runs (64 atoms): 32 to 253 s each on 16 vCPUs (AMD EPYC, Intel Xeon).", "PBEsol single point of a clean slab, with the search for lower states, in the DFT code (64 atoms): 297 s on 16 vCPUs (AMD EPYC).", "PBEsol states of a free atom in the DFT code (1 atoms): 14 s on 8 vCPUs (AMD EPYC).", "PBEsol points that settle a minimum, and its search for lower states, in the DFT code (65 atoms): 209 s on 16 vCPUs (AMD EPYC).", "PBEsol points that settle a saddle, and its search for lower states, in the DFT code (65 atoms): 1,555 s on 16 vCPUs (AMD EPYC).", "RPBE relaxation of a bulk metal in the DFT code (2 atoms): 8 s on 8 vCPUs (AMD EPYC).", "RPBE relaxation of a clean slab, 2 runs (64 atoms): 27 to 249 s each on 16 vCPUs (AMD EPYC, Intel Xeon).", "RPBE single point of a clean slab, with the search for lower states, in the DFT code (64 atoms): 277 s on 16 vCPUs (Intel Xeon).", "RPBE states of a free atom in the DFT code (1 atoms): 16 s on 8 vCPUs (AMD EPYC).", "RPBE points that settle a minimum, and its search for lower states, in the DFT code (65 atoms): 210 s on 16 vCPUs (AMD EPYC).", "RPBE points that settle a saddle, and its search for lower states, in the DFT code (65 atoms): 251 s on 16 vCPUs (AMD EPYC)."]}